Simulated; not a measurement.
{"formula": "Cs3Tb3PuS8", "space_group": "R-3m", "property": "refractive index and optical absorption", "method": {"name": "r²SCAN+rVV10 by independent particles, moved to HSE06's gap, without excitons, local fields, phonons or spin–orbit coupling", "program": "our DFT code", "known_error": "We have no test on magnets or with 4f electrons held in the core, and in our tests on 54 other crystals with direct gaps over 1.2 eV, it missed the refractive index measured below the gap by 3% on average."}, "notes": ["Spin–orbit coupling, which is left out, splits a partly filled f shell, and may change the gap and this spectrum markedly.", "The onsets share the error of HSE06's gap. We have no test on such magnets, and in our tests on four magnetic dioxides of actinides HSE06 missed the measured gap by 0.3 eV on average.", "Coordinates of k are in the reciprocal axes of the conventional cell.", "The remaining notes are on the crystal's structure and ground state.", "Tb is calculated as trivalent, with its 4f electrons held in the core, so their moment and levels are left out. Its PAW file is pslibrary's, regenerated with an added f projector that was set by agreement with VASP.", "A partly filled 5f shell has several states in r²SCAN, and a calculation can end in one that is up to 0.1 eV per atom above the lowest, with another gap and another ranking of the magnetic orders.", "r²SCAN puts the filled 5f levels of plutonium too high and the empty ones too low, so the real gap may be much wider than r²SCAN's.", "The ground state's values with spin–orbit coupling are our DFT code's without it, plus the changes that VASP finds in r²SCAN, since our DFT code can't add it with our PAW files that hold 4f electrons in the core.", "r²SCAN+rVV10 can choose the wrong magnetic order, or give one to a crystal that really has none."], "caution": "Some of these results are doubtful; see the notes after them.", "values": {"refractive_index_at_long_wavelengths": 2.15, "electronic_permittivity": 4.63, "refractive_index_at_589_nm": 2.36, "refractive_index_at_589_nm_by_polarisation": {"across c": 2.47, "along c": 2.13}, "birefringence_at_long_wavelengths": 0.163, "birefringence_at_589_nm": 0.348, "abbe_number": null, "onset_of_direct_absorption_at_1_per_μm_eV": 2.14, "onset_above_band_gap_eV": 0.2, "onset_of_direct_absorption_at_10_per_μm_eV": 3.98, "direct_absorption_at_589_nm_per_μm": 0.15, "efficiency_of_an_ideal_solar_cell_0.5_μm_thick_by_direct_absorption_percent": 17.1}, "structure": {"cell": {"a": 8.066, "c": 24.4}, "sites": [["Cs", "9d", 0.5, 0, 0.5], ["Tb", "9e", 0.5, 0, 0], ["Pu", "3a", 0, 0, 0], ["S", "6c", 0, 0, 0.2727], ["S", "18h", 0.1636, 0.8364, 0.0596]], "relaxed_in": "r²SCAN+rVV10", "starting_structure": "a calculated one from the Alexandria database"}, "ground_state": {"method": "r²SCAN+rVV10", "program": "our DFT code", "energy_above_hull_meV_per_atom": 9, "magnetic_order_without_4f_moments": "ferromagnetic", "kind_of_order_is_decided_in_this_method": false}, "notes_on_the_results": {"notes": ["Every transition is moved up by 1.13 eV, which makes the least direct gap 2.09 eV, as in HSE06. The band gap in HSE06 is 1.95 eV, and without phonons nothing is absorbed between the two.", "The transition across r²SCAN+rVV10's least direct gap, at the zone-boundary point k = (0, 0.5, 1), is forbidden or nearly so: its Kane energy 2|p|²/m is under 0.01 eV. The first transition at that point whose mean Kane energy is 1 eV or more lies 2.24 eV higher.", "Some polarisation reaches 1 per μm at 2.13 eV, and at 3.54 eV all of them do, a spread of 1.41 eV. By axis, it is first reached at 2.14 eV across c and 3.51 eV along c.", "Up to 9 eV, the mean ε₂, smoothed by 0.1 eV, has peaks of 0.76 at 2.6 eV, 0.93 at 3.1 eV, 4.3 at 4.8 eV and 6.9 at 8.2 eV.", "Light of 589 nm lies above the direct gap, so the index there is the real part of a complex one, which we haven't tested and which can change fast with the wavelength. The mean index rises by 0.0421 from 656 to 486 nm, for an Abbe number of 32.5, which doesn't count, since the crystal absorbs at or near those wavelengths.", "Sunlight (AM1.5G) offers 15.8 mA/cm² above the band gap of 1.95 eV, of which a film 500 nm thick on a mirror, with no reflection at its front, absorbs 11.3 by direct transitions. With only the radiative loss of a perfect absorber with that gap, a film's efficiency would be 17.1%. That is as uncertain as the absorption near the edge.", "The shift exceeds the gap that it corrects, so the strength of the absorption near the edge is uncertain. Where that absorption is strong, the index is uncertain too, even at long wavelengths. In a magnet one shift for all transitions is crude, and those within an ion's own shell, which colour many such crystals, are missing. Its magnetic order, with its orbitals, has less symmetry than the given structure, and so adds to any difference between polarisations. Domains, or warmth, would average that part out. With Pu, spin–orbit coupling could lower the edge by anything from almost nothing to about 1.2 eV, and no value from this spectrum is corrected for that. If p, d or f levels of Pu form a band edge, spin–orbit coupling mixes them, which can brighten a weak or forbidden transition, though not one that parity forbids, and can shrink the spread between polarisations. The 4f electrons of Tb are held in the core, so every transition from or to them is missing, and the real crystal can absorb light below these onsets. r²SCAN+rVV10 misplaces the f levels of Pu, so the transitions from or to them are unreliable.", "The order of its spins splits polarisations that the given structure makes alike, so the spread of the onsets is unsure, and the birefringence may owe something to that order.", "The remaining notes are on the crystal's structure and ground state.", "The ground state's moments on plutonium are the spins alone, without the orbital moments that spin–orbit coupling brings. The real moments on plutonium, and their order, may be quite different, or they may vanish.", "The magnetic order is undecided, since the lowest states are too close to rank with confidence.", "The gap depends on the order: in r²SCAN+rVV10 and on the same k-points, another state, with opposed spins and no net moment, has a gap that is 0.13 eV wider."]}, "run_times": {"this_property": ["Our DFT code, HSE06 single point with band energies, 2 runs (15 atoms, 16 k-points, bands at 5 k-points, spin-polarised): 13 to 16 min each on 16 vCPUs (Intel Xeon).", "Our DFT code, PBEsol+U single point, 2 runs (15 atoms, 9 k-points, spin-polarised): 20 s to 2.1 min each on 4 vCPUs (Intel Xeon).", "Our DFT code, PBEsol+U search for the lowest filling of the orbitals (15 atoms, 9 k-points, spin-polarised, light settings): 2.3 min on 4 vCPUs (Intel Xeon).", "Our DFT code, r²SCAN+rVV10 single point with independent-particle optics, 2 runs (15 atoms, 84 k-points, spin-polarised): 1.9 min (1 k-point for the optics, 52 empty bands) and 19 min (107 empty bands, k·p interpolation between the k-points) on 16 vCPUs (Intel Xeon).", "Together these used 13 vCPU-hours."]}}